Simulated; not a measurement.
{"series": "the step X• + NH₃ → X–NH₂ + H (X is the site's own atom), at the dangling bonds in a stack of SiO₂ on relaxed Si₀.₅Ge₀.₅(001)", "what_changes": "the site", "about": "These values are gathered from the members' own records, and the series may have further members that aren't given here. A pair of members is compared in the methods that have both. The methods disagree on it if two put it in opposite orders, each by more than any stated margin, and it's otherwise too close to tell if one is within that margin. Signs are counted likewise. A percentage is null where the mean size is within the margin. Agreement between methods doesn't show that they're right.", "quantities": [{"quantity": "the reverse barrier, in eV", "methods_and_checks": ["Plane-wave PAW DFT, with waves that fade out about a cutoff of 510 eV and end at 561, the one k-point (¼, ¼, ¼) and 0.01 eV of Gaussian smearing. A learned potential proposed each route, and r²SCAN and HSE06 each relaxed its ends and its elastic band, unless a member's note says otherwise. The other hybrids are single points on HSE06's path, and the other functionals on r²SCAN's. Each member has its own lowest route, so the partner atoms can differ, as well as what the series changes. A route has a start and an end. Each is this route's own local minimum, with the reactants or the products side by side, and their lowest form can lie well under it. A site alone was relaxed once from the clean stack's structure, with no search for lower forms. Against 10 measured activation energies of H₂'s reaction with dangling bonds and of the H's loss, with zero-point terms, HSE06 was 0.35 eV off on average (16% of their size). That missed our marks, but beat predicting no change between like cases. The others' mean misses were: HISS 0.36 eV (17%), r²SCAN 0.39 eV (18%). At the Si and Ge of a channel, its barriers counted from H₂ in the gas were on average 0.33 eV too low (21%), and its energies to free an H atom 0.48 eV too high (18%). Some of the measured barriers count from H₂ dissolved in the oxide, which could move that first error by 0.1 eV (6%) either way. Those are all in Si, SiGe, SiC or SiO₂, and no other material's, passivant's or step's energy was checked."], "members": [{"member": "a dangling bond on Ge, backed by two Si and one Ge, at H106, 0.9 Å into the Si₀.₅Ge₀.₅ from interface 1, relaxed Si₀.₅Ge₀.₅(001) under SiO₂", "note": "In HSE06 and r²SCAN the step between the relaxed ends differs from its name, as Ge102–N213 is bonded at both ends. In HSE06 and r²SCAN the H that is given off ends bonded to Si90, and not as a free atom.", "HSE06": 0.1, "HISS": 0.18, "LC-ωPBE": 0.22, "r²SCAN": 0.09, "r²SCAN+rVV10": 0.09, "RPBE": 0.03}, {"member": "a dangling bond on Ge, backed by two Si and one Ge, at H109, 0.5 Å into the Si₀.₅Ge₀.₅ from interface 2, relaxed Si₀.₅Ge₀.₅(001) under SiO₂", "note": "In HSE06 and r²SCAN the step between the relaxed ends differs from its name, as Ge3–N213 is bonded at both ends. In HSE06 and r²SCAN the H that is given off ends bonded to Si15, and not as a free atom.", "HSE06": 0.44, "HISS": 0.61, "LC-ωPBE": 0.7, "r²SCAN": 0.4, "r²SCAN+rVV10": 0.38, "RPBE": 0.27}], "agreement": {"margin": 0.05, "all methods": {"on_each_member's_sign": {"agree": 1, "disagree": 0, "too_close_to_tell": 1}, "on_each_pair's_order": {"agree": 1, "disagree": 0}}, "HISS against HSE06": {"on_each_member's_sign": {"agree": 2, "disagree": 0}, "on_each_pair's_order": {"agree": 1, "disagree": 0}, "mean_difference": 0.125, "mean_absolute_difference_as_percent_of_the_mean_size": 46.3, "mean_absolute_difference_in_changes_between_members_as_percent_of_their_mean_size": 26.5}, "LC-ωPBE against HSE06": {"on_each_member's_sign": {"agree": 2, "disagree": 0}, "on_each_pair's_order": {"agree": 1, "disagree": 0}, "mean_difference": 0.19, "mean_absolute_difference_as_percent_of_the_mean_size": 70.4, "mean_absolute_difference_in_changes_between_members_as_percent_of_their_mean_size": 41.2}, "r²SCAN against HSE06": {"on_each_member's_sign": {"agree": 2, "disagree": 0}, "on_each_pair's_order": {"agree": 1, "disagree": 0}, "mean_difference": -0.025, "mean_absolute_difference_as_percent_of_the_mean_size": 9.3, "mean_absolute_difference_in_changes_between_members_as_percent_of_their_mean_size": 8.8}, "r²SCAN+rVV10 against HSE06": {"on_each_member's_sign": {"agree": 2, "disagree": 0}, "on_each_pair's_order": {"agree": 1, "disagree": 0}, "mean_difference": -0.035, "mean_absolute_difference_as_percent_of_the_mean_size": 13.0, "mean_absolute_difference_in_changes_between_members_as_percent_of_their_mean_size": 14.7}, "RPBE against HSE06": {"on_each_member's_sign": {"agree": 1, "disagree": 0, "too_close_to_tell": 1}, "on_each_pair's_order": {"agree": 1, "disagree": 0}, "mean_difference": -0.12, "mean_absolute_difference_as_percent_of_the_mean_size": 44.4, "mean_absolute_difference_in_changes_between_members_as_percent_of_their_mean_size": 29.4}}}, {"quantity": "the top's height over the separated reactants, with the site neutral, any molecule in the gas and any carrier at the band edge of Si₀.₅Ge₀.₅, in eV", "methods_and_checks": ["Plane-wave PAW DFT, with waves that fade out about a cutoff of 510 eV and end at 561, the one k-point (¼, ¼, ¼) and 0.01 eV of Gaussian smearing. A learned potential proposed each route, and r²SCAN and HSE06 each relaxed its ends and its elastic band, unless a member's note says otherwise. The other hybrids are single points on HSE06's path, and the other functionals on r²SCAN's. Each member has its own lowest route, so the partner atoms can differ, as well as what the series changes. A route has a start and an end. Each is this route's own local minimum, with the reactants or the products side by side, and their lowest form can lie well under it. A site alone was relaxed once from the clean stack's structure, with no search for lower forms. Against 10 measured activation energies of H₂'s reaction with dangling bonds and of the H's loss, with zero-point terms, HSE06 was 0.35 eV off on average (16% of their size). That missed our marks, but beat predicting no change between like cases. The others' mean misses were: HISS 0.36 eV (17%), r²SCAN 0.39 eV (18%). At the Si and Ge of a channel, its barriers counted from H₂ in the gas were on average 0.33 eV too low (21%), and its energies to free an H atom 0.48 eV too high (18%). Some of the measured barriers count from H₂ dissolved in the oxide, which could move that first error by 0.1 eV (6%) either way. Those are all in Si, SiGe, SiC or SiO₂, and no other material's, passivant's or step's energy was checked."], "members": [{"member": "a dangling bond on Ge, backed by two Si and one Ge, at H106, 0.9 Å into the Si₀.₅Ge₀.₅ from interface 1, relaxed Si₀.₅Ge₀.₅(001) under SiO₂", "note": "In HSE06 and r²SCAN the step between the relaxed ends differs from its name, as Ge102–N213 is bonded at both ends. In HSE06 and r²SCAN the H that is given off ends bonded to Si90, and not as a free atom.", "HSE06": 1.15, "HISS": 1.24, "LC-ωPBE": 1.3, "r²SCAN": 0.84, "r²SCAN+rVV10": 0.59, "RPBE": 1.47}, {"member": "a dangling bond on Ge, backed by two Si and one Ge, at H109, 0.5 Å into the Si₀.₅Ge₀.₅ from interface 2, relaxed Si₀.₅Ge₀.₅(001) under SiO₂", "note": "In HSE06 and r²SCAN the step between the relaxed ends differs from its name, as Ge3–N213 is bonded at both ends. In HSE06 and r²SCAN the H that is given off ends bonded to Si15, and not as a free atom.", "HSE06": 1.19, "HISS": 1.27, "LC-ωPBE": 1.26, "r²SCAN": 0.9, "r²SCAN+rVV10": 0.65, "RPBE": 1.53}], "agreement": {"margin": 0.05, "all methods": {"on_each_member's_sign": {"agree": 2, "disagree": 0}, "on_each_pair's_order": {"agree": 0, "disagree": 0, "too_close_to_tell": 1}}, "HISS against HSE06": {"on_each_member's_sign": {"agree": 2, "disagree": 0}, "on_each_pair's_order": {"agree": 0, "disagree": 0, "too_close_to_tell": 1}, "mean_difference": 0.085, "mean_absolute_difference_as_percent_of_the_mean_size": 7.3, "mean_absolute_difference_in_changes_between_members_as_percent_of_their_mean_size": null}, "LC-ωPBE against HSE06": {"on_each_member's_sign": {"agree": 2, "disagree": 0}, "on_each_pair's_order": {"agree": 0, "disagree": 0, "too_close_to_tell": 1}, "mean_difference": 0.11, "mean_absolute_difference_as_percent_of_the_mean_size": 9.4, "mean_absolute_difference_in_changes_between_members_as_percent_of_their_mean_size": null}, "r²SCAN against HSE06": {"on_each_member's_sign": {"agree": 2, "disagree": 0}, "on_each_pair's_order": {"agree": 0, "disagree": 0, "too_close_to_tell": 1}, "mean_difference": -0.3, "mean_absolute_difference_as_percent_of_the_mean_size": 25.6, "mean_absolute_difference_in_changes_between_members_as_percent_of_their_mean_size": null}, "r²SCAN+rVV10 against HSE06": {"on_each_member's_sign": {"agree": 2, "disagree": 0}, "on_each_pair's_order": {"agree": 0, "disagree": 0, "too_close_to_tell": 1}, "mean_difference": -0.55, "mean_absolute_difference_as_percent_of_the_mean_size": 47.0, "mean_absolute_difference_in_changes_between_members_as_percent_of_their_mean_size": null}, "RPBE against HSE06": {"on_each_member's_sign": {"agree": 2, "disagree": 0}, "on_each_pair's_order": {"agree": 0, "disagree": 0, "too_close_to_tell": 1}, "mean_difference": 0.33, "mean_absolute_difference_as_percent_of_the_mean_size": 28.2, "mean_absolute_difference_in_changes_between_members_as_percent_of_their_mean_size": null}}}]}